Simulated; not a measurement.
{"subject": "Segregation of S to the coincidence interface of Mo(110) with Ti-terminated TiN(111)", "series": ["Guests at the coincidence interface of Mo(110) with Ti-terminated TiN(111), in which the guest changes", "S at the interfaces of Mo (bcc), in which the other material or the faces that meet changes"], "method": "Plane-wave PAW r²SCAN, at a cutoff of 510 eV, with no spin–orbit coupling, zero-point energy or entropy. The periodic cell has 175 sites and one guest for every 0.98 nm² of the interface, 7.7 Å from its images. Its size is fixed, and its second interface, whose atoms are held, is 13.5 Å away across the Mo. The learned potential PET-MAD proposed forms at the interface from 104 starts. r²SCAN relaxed 8 of those forms, mostly the likeliest to be lowest. The perfect crystal, in a cell of 128 sites, was searched likewise. The starts had the guest both on sites and in holes, and an atom that it replaces goes to the perfect crystal. A guest beside a vacancy wasn't tried, and a large one may lie lower there. Nor was it tried on the sites of the TiN or inside that, where it may lie lower. Relaxations ran to 0.015 eV/Å, looser than the program's default, on 4 k-points with a Gaussian smearing of 0.25 eV. Each energy is a single point on 24 k-points, at a smearing of 0.15 eV, with a search for lower electronic states, extrapolated to no smearing. In those the program solves a few k-points and interpolates to the rest, which isn't its default, and the search's trials take a coarser mesh. The other cells' meshes are about as dense. The other methods are such single points on r²SCAN's lowest structures, scaled to their own volume of Mo: PBEsol (480 eV, lengths × 0.9932) and RPBE (480 eV, lengths × 1.008). Neighbours are an element's atoms up to 1.25 times as far as its nearest. A segregation energy is a form's energy less that of the guest's lowest form in the perfect crystal, so a negative one means that the interface binds it. Whether the guest would dissolve or precipitate isn't tested.", "known_errors": "In our tests on 6 cases at interfaces, twice the area moved the lowest segregation energy by 0.04 eV on average (8% of the mean size, and at most 0.11 eV), and the change in the work of separation by 0.07 eV on average (8% of the mean size, and at most 0.18 eV). Harder searches on other potentials found a form over 0.05 eV lower, in the bulk or at the interface, in none of 20 random cases, and on the faces in 4 of 20. None of those tests had a compound wire or SiO2. ", "lab_check": "Too few measurements could be compared to pass or fail our segregation energies at interfaces. Against the only one, a loosely measured enthalpy at Al's interface with Al₂O₃, r²SCAN bound the guest too weakly, by 57% of the measured size.", "clean_interface": {"method": "r²SCAN", "surface_cells_of_wire_and_partner": [14, 13], "angle_between_their_shortest_lattice_vectors_deg": 0.8, "wire_strain_percent": 0, "partner_principal_strains_percent": [0.2, -2.7], "wire_thickness_A": 13.5, "partner_thickness_A": 9.7, "wire_atoms_in_a_full_layer": 14, "wire_atoms_added_at_the_interface": 0, "wires_outer_layers": [{"atoms": 14, "spacing_from_the_partners_first_layer_A": 2.35}], "pairs_across_the_interface": {"Mo-N": {"shortest_A": 3.59}, "Mo-Ti": {"shortest_A": 2.71, "within_3.77_A": {"pairs_per_nm2": 51.9, "mean_A": 3.07}}}, "work_of_separation_J_m2": 5.09, "work_of_parting_one_layer_within_the_wire_J_m2": 6.05, "found_by": "learned potentials' searches over translations and the number of the wire's atoms, with the lowest forms relaxed in r²SCAN. The orientation and termination were chosen, and the interface was kept sharp."}, "in_the_perfect_crystal": [{"form": "in place of Mo", "r²SCAN": {"site_without_the_guest": {"neighbours": "14 Mo at a mean 2.91 Å", "Voronoi_volume_A3": 15.6}, "guest_to_neighbours_A": {"Mo": [2.55, 2.56, 2.58, 2.6, 2.84, 2.85, 2.88, 2.9, 2.96, 3.16, 3.18]}, "guest_Voronoi_volume_A3": 15.5, "largest_move_of_the_host_A": 0.04, "guest_Bader_charge_e": -1.05, "guest_Hirshfeld_moment_muB": 0.0}, "PBEsol": {"guest_Hirshfeld_moment_muB": 0.0}, "RPBE": {"guest_Hirshfeld_moment_muB": 0.0}}], "at_the_interface": [{"form": "interstitial, 0.3 Å from the plane", "such_places_per_nm2": 1.02, "r²SCAN": {"nearest_site_of_the_clean_cell_A": 1.77, "guest_to_neighbours_A": {"Mo": [2.22, 2.24, 2.39, 2.44], "Ti": [2.26, 2.29], "N": [2.91, 3.51, 3.59]}, "guest_Voronoi_volume_A3": 11.7, "largest_move_of_the_host_A": 0.45, "guest_Bader_charge_e": -1.51, "guest_Hirshfeld_moment_muB": 0.0, "segregation_energy_eV": -1.47}, "PBEsol": {"guest_Hirshfeld_moment_muB": 0.0}, "RPBE": {"guest_Hirshfeld_moment_muB": 0.0}}, {"form": "in place of Mo, 0.7 Å from the plane (the roomiest site)", "such_places_per_nm2": 1.02, "r²SCAN": {"site_without_the_guest": {"neighbours": "10 Mo at a mean 2.91 Å, 3 Ti at a mean 2.97 Å and 3 N at a mean 3.97 Å", "Voronoi_volume_A3": 16.5}, "guest_off_that_site_A": 0.9, "guest_to_neighbours_A": {"Mo": [2.45, 2.51, 2.58, 2.78], "Ti": [2.47, 2.51, 2.61], "N": [3.36, 3.47, 3.59]}, "guest_Voronoi_volume_A3": 15.9, "largest_move_of_the_host_A": 0.12, "guest_Bader_charge_e": -1.35, "guest_Hirshfeld_moment_muB": 0.0, "segregation_energy_eV": -1.46}}, {"form": "in place of Mo, 0.7 Å from the plane", "such_places_per_nm2": 1.02, "r²SCAN": {"site_without_the_guest": {"neighbours": "10 Mo at a mean 2.91 Å, 4 Ti at a mean 3.13 Å and 3 N at a mean 4.01 Å", "Voronoi_volume_A3": 16.5}, "guest_off_that_site_A": 1.01, "guest_to_neighbours_A": {"Mo": [2.41, 2.52, 2.56, 2.79], "Ti": [2.42, 2.55, 2.63]}, "guest_Voronoi_volume_A3": 15.9, "largest_move_of_the_host_A": 0.19, "guest_Bader_charge_e": -1.35, "guest_Hirshfeld_moment_muB": 0.0, "segregation_energy_eV": -1.43}}, {"form": "in place of Mo, 0.7 Å from the plane", "such_places_per_nm2": 1.02, "r²SCAN": {"site_without_the_guest": {"neighbours": "10 Mo at a mean 2.90 Å and 3 Ti at a mean 2.94 Å", "Voronoi_volume_A3": 16.3}, "guest_off_that_site_A": 0.8, "guest_to_neighbours_A": {"Mo": [2.49, 2.49, 2.62, 2.77], "Ti": [2.49, 2.53, 2.59], "N": [3.4, 3.52, 3.55]}, "guest_Voronoi_volume_A3": 15.8, "largest_move_of_the_host_A": 0.1, "guest_Bader_charge_e": -1.34, "guest_Hirshfeld_moment_muB": 0.0, "segregation_energy_eV": -1.43}}, {"form": "interstitial, 0.3 Å from the plane", "such_places_per_nm2": 1.02, "r²SCAN": {"nearest_site_of_the_clean_cell_A": 1.66, "guest_to_neighbours_A": {"Mo": [2.21, 2.25, 2.41, 2.43], "Ti": [2.26, 2.29], "N": [2.91, 3.52, 3.56]}, "guest_Voronoi_volume_A3": 11.7, "largest_move_of_the_host_A": 0.57, "guest_Bader_charge_e": -1.51, "guest_Hirshfeld_moment_muB": 0.0, "segregation_energy_eV": -1.42}}, {"form": "interstitial, 0.3 Å from the plane", "such_places_per_nm2": 1.02, "r²SCAN": {"nearest_site_of_the_clean_cell_A": 1.75, "guest_to_neighbours_A": {"Mo": [2.23, 2.24, 2.37, 2.46], "Ti": [2.24, 2.31], "N": [2.91, 3.5, 3.63]}, "guest_Voronoi_volume_A3": 11.7, "largest_move_of_the_host_A": 0.51, "guest_Bader_charge_e": -1.5, "guest_Hirshfeld_moment_muB": 0.0, "segregation_energy_eV": -1.39}}, {"form": "in place of Mo, 3.4 Å from the plane (the tightest site)", "such_places_per_nm2": 1.02, "r²SCAN": {"site_without_the_guest": {"neighbours": "14 Mo at a mean 2.90 Å", "Voronoi_volume_A3": 15.5}, "guest_off_that_site_A": 0.36, "guest_to_neighbours_A": {"Mo": [2.44, 2.51, 2.59, 2.62, 2.84, 2.85, 2.88, 2.95, 2.96, 3.0]}, "guest_Voronoi_volume_A3": 15.4, "largest_move_of_the_host_A": 0.07, "guest_Bader_charge_e": -1.05, "guest_Hirshfeld_moment_muB": 0.0, "segregation_energy_eV": -0.15}}], "lowest_form": {"segregation_energy_eV": {"r²SCAN": -1.47, "PBEsol": -1.18, "RPBE": -1.26}, "agreement": "The methods agree on the sign. In r²SCAN, PBEsol and RPBE the interface binds the guest. They span 0.29 eV, or 20% of the largest."}, "cohesion": {"method": "The cell is parted between its two materials by 13 Å of vacuum, with a dipole correction, and relaxed. The change in the work of separation is the guest's energy on the faces less that in its lowest form at the interface (Rice and Wang's measure), so a positive one strengthens it and a negative one embrittles it. This is ideal brittle parting, with no plasticity, and it matters only as far as the guest gathers there. r²SCAN relaxed 3 of the potential's forms on the faces. The two materials stay joined at the cell's second interface.", "lab_check": "This sort missed its lab check, of the sign of a guest's effect on adhesion. With the guest in the lowest form that counted on either face, r²SCAN (in some cases r²SCAN+rVV10) had the right sign in 12 of 13 cases where it lowers a measured adhesion, and in 6 of 11 where it raises one (3 of 11 before we found values on oxides' faces unsound, and stopped counting them). With the guest kept on the wire's face those were 9 of 13 and 9 of 11. Most of the measurements are loose, and a bare face can be far more reactive than a real one.", "doubts": ["Some of these results are doubtful; see the notes after them."], "with_the_guest_on_the_face_of_the_wire": {"form": "added, 1.7 Å beyond the outermost plane of the face of Mo", "r²SCAN": {"guest_to_neighbours_A": {"Mo": [2.38, 2.38, 2.74, 2.77]}, "largest_move_of_the_host_A": 0.1, "guest_Bader_charge_e": -0.91, "guest_Hirshfeld_moment_muB": 0.0, "change_in_work_function_eV": 0.08, "segregation_energy_eV": -4.69}, "PBEsol": {"guest_Hirshfeld_moment_muB": 0.0}, "RPBE": {"guest_Hirshfeld_moment_muB": 0.0}, "change_in_work_of_separation_eV_per_guest": {"r²SCAN": -3.22, "PBEsol": -2.91, "RPBE": -3.1}, "at_this_coverage": {"r²SCAN": {"J_m2": -0.52, "percent_of_the_clean_work": -10.3}}, "agreement": "The methods agree on the sign. In r²SCAN, PBEsol and RPBE it lowers the work of this parting, which isn't the easiest. They span 0.31 eV, or 10% of the largest."}, "with_the_guest_on_the_face_of_the_other_material": {"form": "added, 1.7 Å beyond the outermost plane of the face of TiN", "r²SCAN": {"guest_to_neighbours_A": {"Ti": [2.42, 2.42, 2.42], "N": [3.31, 3.35, 3.36]}, "largest_move_of_the_host_A": 0.03, "guest_Bader_charge_e": -1.21, "guest_Hirshfeld_moment_muB": 0.11, "change_in_work_function_eV": 0.11, "segregation_energy_eV": -5.1}, "PBEsol": {"guest_Hirshfeld_moment_muB": 0.04}, "RPBE": {"guest_Hirshfeld_moment_muB": 0.07}, "change_in_work_of_separation_eV_per_guest": {"r²SCAN": -3.63, "PBEsol": -3.3, "RPBE": -3.56}, "at_this_coverage": {"r²SCAN": {"J_m2": -0.59, "percent_of_the_clean_work": -11.6}}, "agreement": "The methods agree on the sign. In r²SCAN, PBEsol and RPBE it lowers the work of separation of the interface. They span 0.33 eV, or 9% of the largest."}, "notes_on_the_results": {"doubts": ["In r²SCAN, PBEsol and RPBE, on the faces, the cell without the guest is magnetic, and the guest can change its moments."]}}, "structure": {"about": "The lowest form at the interface, relaxed in r²SCAN, in Å, from the guest outwards. The interface is normal to z.", "cell": [[7.276, 2.573, 0.0], [-1.819, 12.863, 0.0], [1.408, 1.398, 23.122]], "atoms": "S 0.00 0.00 0.00; Mo 1.19 1.59 -0.99; Mo -1.13 -1.70 -0.93; Ti 1.51 0.01 1.69; Ti -1.58 -0.04 1.65; Mo -1.77 1.31 -0.93; Mo 1.81 -1.40 -0.86; N -0.01 -0.87 2.78; Ti -0.19 2.53 1.52; Ti 0.11 -2.56 1.54; Mo 0.04 -0.05 -3.10; N 1.34 1.73 2.75; N -1.60 1.70 2.73; Mo -3.61 -1.33 -0.88; Mo 0.13 3.92 -0.86; Ti -0.09 0.85 3.96; Ti 2.77 2.56 1.56; Mo -2.65 -0.05 -3.10; Mo -0.82 2.54 -3.10; Mo -0.01 -4.03 -0.84; N 2.97 -0.88 2.74; Mo 2.75 -0.06 -3.09; Ti -2.85 -2.59 1.55; Mo 0.91 -2.65 -3.07; N -3.00 -0.89 2.76; Ti 3.06 -2.57 1.52; Ti -3.13 2.55 1.52; Mo 1.92 2.59 -3.18; Mo -1.82 -2.69 -3.15; Ti -1.47 -1.73 3.96; Ti 1.49 -1.73 3.96; N -1.37 -3.43 2.70; N 1.56 -3.42 2.70; Mo -2.59 3.85 -0.84; Mo 2.72 -3.95 -0.83; Mo 2.87 3.92 -0.87; Ti 2.86 0.85 3.96; Mo -2.78 -4.03 -0.85; Ti -3.05 0.85 3.93; N -0.20 4.26 2.70; Ti 1.29 3.42 3.92; Mo -3.56 2.55 -3.08; N 1.40 -0.01 5.20; N -1.55 -0.01 5.20; Ti -1.65 3.41 3.91; Mo 3.65 -2.65 -3.06; Ti 1.24 5.14 1.51; Ti -1.29 -5.15 1.51; Mo 0.96 1.23 -5.31; Mo -0.86 -1.34 -5.31; Ti 1.62 -5.14 1.51; Ti -1.67 5.13 1.51; Mo -1.76 1.24 -5.31; N 2.73 4.27 2.72; Mo 1.86 -1.35 -5.29; N -0.15 2.57 5.19; N 0.02 -2.59 5.18; Ti 0.08 -4.29 3.91; N -3.11 4.27 2.71; Mo 0.98 5.12 -3.08; Mo -0.88 -5.23 -3.06; Mo -1.76 5.10 -3.06; Mo 1.86 -5.21 -3.05; N 2.78 2.56 5.20; Ti -2.85 -4.29 3.92; Mo -0.84 6.38 -0.82; N -2.92 -2.59 5.19; Ti -0.05 -0.89 6.44; N 2.98 -2.59 5.18; Mo 0.05 3.81 -5.31; Ti 3.02 -4.29 3.91; N -3.08 2.56 5.18; Mo -3.59 -1.34 -5.33; N 0.14 -6.01 2.70; Mo 0.05 -3.93 -5.30; Mo 1.93 6.41 -0.82; Ti 1.34 1.69 6.44; Mo -1.80 -6.51 -0.82; Ti -1.58 1.69 6.44; Mo -2.67 3.81 -5.29; Ti 2.89 -0.89 6.44; Mo 2.79 3.81 -5.32; Mo -2.69 -3.93 -5.31; Mo 2.77 -3.92 -5.28; N -2.78 -6.00 2.70; Ti -0.23 5.99 3.91; Ti -3.00 -0.88 6.44; N 1.27 5.14 5.18; N -1.35 -5.16 5.17; Ti -1.43 -3.46 6.43; Ti 1.52 -3.45 6.43; N 1.58 -5.16 5.17; N 1.24 6.85 2.70; N -1.66 5.13 5.17; Mo 0.05 -0.06 -7.53; Ti 2.70 5.99 3.91; N -0.14 0.83 7.65; Ti -0.16 4.28 6.44; N 1.43 -1.74 7.64; Mo -0.86 2.51 -7.54; N -1.53 -1.75 7.65; Mo -2.67 -0.06 -7.54; Ti -1.33 -6.87 3.91; Mo 0.95 -2.63 -7.52; Mo 2.78 -0.06 -7.53; Mo 1.87 2.51 -7.55; Mo -1.77 -2.63 -7.53; N 2.80 0.82 7.65; Ti 2.77 4.27 6.44; N -3.06 0.83 7.64; Ti 2.71 7.71 1.51; Ti -3.09 4.28 6.44; Mo 0.96 -6.49 -5.29; N 1.29 3.41 7.64; Mo 1.87 6.38 -5.29; N -1.62 3.42 7.63; Ti 4.47 -3.44 6.43; Mo -1.78 -6.49 -5.28; Mo -3.59 2.51 -7.53; N 0.09 -4.30 7.63; Mo -2.68 -7.77 -3.05; Ti 0.14 -6.01 6.43; Ti 1.30 -0.02 8.82; Ti -1.64 -0.02 8.83; N 4.40 -1.73 7.64; Mo 0.95 5.08 -7.53; Ti -0.04 -2.58 8.81; Mo -0.86 -5.21 -7.51; Ti -0.19 2.56 8.84; Mo -1.78 5.08 -7.52; N 3.04 -4.29 7.63; Mo 1.87 -5.21 -7.51; Ti 1.26 6.85 6.44; Ti 2.72 2.55 8.83; Ti 2.94 -2.57 8.80; N 2.69 7.71 5.17; Ti -3.09 2.56 8.83; N -0.19 6.00 7.63; Ti 4.26 -0.01 8.81; Mo -3.59 -5.21 -7.51; Mo -0.84 -1.35 -9.75; Mo 0.96 1.23 -9.76; Mo -1.77 1.23 -9.76; Mo 1.89 -1.35 -9.74; N 2.73 6.00 7.63; Ti -1.35 -5.13 8.81; Ti 1.29 5.14 8.83; Ti 1.62 -5.13 8.81; N -1.30 -6.86 7.63; Ti -1.61 5.14 8.83; Mo 0.04 3.79 -9.76; Mo 0.06 -3.92 -9.71; Mo -3.58 -1.35 -9.76; Mo -2.69 3.79 -9.75; Mo -2.66 -3.92 -9.72; Mo -4.51 1.22 -9.76; Mo 2.77 -3.92 -9.71; Mo -2.68 -7.78 -7.51; Mo -0.30 -1.21 11.18; Mo -1.23 1.35 11.16; Mo 1.52 1.36 11.17; Mo 2.42 -1.22 11.17; Mo 0.94 -6.50 -9.72; Mo 1.85 6.36 -9.74; Mo 0.51 3.89 11.15; Mo -1.78 -6.50 -9.71; Mo 0.57 -3.82 11.18; Mo -2.13 -3.81 11.17; Mo -2.25 3.88 11.16; Mo 4.25 1.37 11.18; Ti 2.75 7.72 8.82; Mo 3.28 3.91 11.15; Mo 3.26 -3.84 11.20; Mo -0.45 6.44 11.19; Mo -1.33 -6.43 11.21; Mo 2.28 6.44 11.17"}, "run_times": ["relaxations with the learned potential PET-MAD, which propose the guest's sites, 3 runs (128 to 175 atoms): 98 to 602 s each on 16 vCPUs (AMD EPYC).", "r²SCAN relaxation, 17 runs (128 to 176 atoms): 151 to 980 s each on 8 vCPUs (AMD EPYC, Intel Xeon).", "r²SCAN single point, with a search for lower electronic states, in the DFT code, 13 runs (128 to 176 atoms): 35 to 90 s each on one H200.", "r²SCAN single point, with a search for lower electronic states, in the DFT code (128 atoms): 661 s on 16 vCPUs (AMD EPYC).", "PBEsol stresses of the perfect crystal, for its lattice, in the DFT code (1 atoms): 5 s on 16 vCPUs (AMD EPYC).", "PBEsol single point, with a search for lower electronic states, in the DFT code, 2 runs (128 atoms): 269 to 333 s each on 16 vCPUs (AMD EPYC, Intel Xeon).", "RPBE stresses of the perfect crystal, for its lattice, in the DFT code (1 atoms): 4 s on 16 vCPUs (AMD EPYC).", "RPBE single point, with a search for lower electronic states, in the DFT code, 2 runs (128 atoms): 164 to 279 s each on 16 vCPUs (AMD EPYC, Intel Xeon).", "PBEsol single point, with a search for lower electronic states, in the DFT code, 3 runs (176 atoms): 26 to 40 s each on one H200.", "PBEsol single point, with a search for lower electronic states, in the DFT code, 2 runs (175 atoms): 31 to 40 s each on one H100.", "RPBE single point, with a search for lower electronic states, in the DFT code, 4 runs (175 to 176 atoms): 27 to 40 s each on one H200.", "RPBE single point, with a search for lower electronic states, in the DFT code (175 atoms): 31 s on one H100.", "r²SCAN relaxation, 5 runs (175 to 176 atoms): 34 to 43 s each on one H200."]}